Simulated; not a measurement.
{"formula": "Tl2(SH)Cl", "space_group": "P2_1/m", "property": "electric field gradients and quadrupole couplings", "method": {"name": "r²SCAN+rVV10", "program": "dft", "known_error": "In our tests on 74 crystals, 83 quadrupole couplings of various elements lay typically 10% from the measured ones, and within 25% four times in five, though small ones can be far off."}, "notes": ["The gradients are for atoms at rest. Vzz is the tensor's principal value of largest size. A coupling is the size of eQVzz/h, for the isotope's tabulated quadrupole moment Q (Stone, IAEA, INDC(NDS)-0833, 2021). A site's number counts its element's sites in the structure's order.", "Spin–orbit coupling is left out, which can move the gradients at and beside Tl. In our tests it moved some heavy elements' by next to nothing, and Bi's in Bi₂Se₃ by over half.", "We haven't compared a gradient at Tl1 and Tl2 with measurement, so the known error doesn't cover it.", "Our tests had no ²H.", "The remaining notes are on the crystal's structure and ground state.", "Without spin–orbit coupling, the gap in r²SCAN+rVV10 of a halide of Tl or Pb is typically about 10% too narrow.", "With spin–orbit coupling a gap in r²SCAN+rVV10 is usually too narrow, so it needn't be nearer the real one than the gap without."], "caution": "Some of these results are doubtful; see the notes after them.", "values": {"sites": {"Tl1": {"Vzz_1e21_V_per_m2": 12.3, "asymmetry": 0.35}, "Tl2": {"Vzz_1e21_V_per_m2": -0.66, "asymmetry": 0.82}, "H": {"Vzz_1e21_V_per_m2": 2.22, "asymmetry": 0.01, "isotope": "2H", "quadrupole_coupling_size_MHz": 0.153, "highest_NQR_line_MHz": 0.115}, "S": {"Vzz_1e21_V_per_m2": 15.9, "asymmetry": 0.03, "isotope": "33S", "quadrupole_coupling_size_MHz": 26.7, "highest_NQR_line_MHz": 13.3}, "Cl": {"Vzz_1e21_V_per_m2": 1.97, "asymmetry": 0.21, "Vzz_axis": "towards a neighbouring Tl", "isotope": "35Cl", "quadrupole_coupling_size_MHz": 3.89, "highest_NQR_line_MHz": 1.96}}}, "structure": {"cell": {"a": 6.624, "b": 4.629, "c": 8.674, "beta": 111.68}, "sites": [["Tl", "2e", 0.1593, 0.25, -0.0452], ["Tl", "2e", 0.6764, 0.25, 0.4131], ["H", "2e", 0.6556, 0.25, 0.7365], ["S", "2e", 0.5517, 0.25, 0.8441], ["Cl", "2e", 0.0603, 0.25, 0.3222]], "relaxed_in": "r²SCAN+rVV10", "starting_structure": "a calculated one from the Alexandria database"}, "ground_state": {"method": "r²SCAN+rVV10", "program": "dft", "energy_above_hull_meV_per_atom": 22, "magnetic_order": "none"}, "notes_on_the_results": {"notes": ["By Löwdin's projections, Cl's p orbital along the axis of Vzz holds 1.79 electrons, and the two across it 1.83 each on average. These counts move charge from anions to cations, so they compare only between sites with like neighbours, and to about 0.03 electron. In our tests an imbalance of under 0.2 electron followed the gradient poorly.", "Where the asymmetry is near 1, Vzz's sign and axis say little.", "The remaining notes are on the crystal's structure and ground state.", "The crystal's relaxation moved far from the starting structure."]}, "run_times": {"this_property": ["r²SCAN+rVV10 single point with electric field gradients (10 atoms, 168 k-points): 7 s on 16 vCPUs (Intel Xeon).", "r²SCAN+rVV10 single point (10 atoms, 168 k-points): 10 s on 16 vCPUs (Intel Xeon).", "Together these used 4.5 vCPU-minutes."]}}